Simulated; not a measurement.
{"formula": "Sr2ZrO4", "space_group": "Pbam", "property": "band gap under pressure", "method": {"name": "r²SCAN, from cells of slightly less and more volume with the shape and atoms relaxed, at 0 K", "program": "dft", "known_error": "In our tests of r²SCAN on nine mostly stiff crystals without moments, the gap's dE/d ln V was on average 1.0 eV from the measured one and its dE/dP 7 meV per GPa, though a soft crystal's error per GPa can be many times that."}, "notes": ["The remaining notes are on the crystal's structure and ground state.", "The gap in r²SCAN is typically 20 to 30% too narrow, by our tests."], "caution": "The crystal's structure or ground state is in some doubt; see the notes after the results.", "structure": {"cell": {"a": 6.052, "b": 10.252, "c": 3.381}, "sites": [["Sr", "4g", 0.0669, 0.3204, 0], ["Zr", "2b", 0, 0, 0.5], ["O", "4g", 0.2146, 0.0458, 0], ["O", "4h", 0.1322, 0.8139, 0.5]], "relaxed_in": "r²SCAN", "starting_structure": "a calculated one from the Open Quantum Materials Database"}, "values": {"gap_slope_with_pressure_meV_per_GPa": 10.6, "gap_slope_with_log_volume_eV": -1.26, "least_direct_gap_slope_with_log_volume_eV": -1.26, "hydrostatic_bulk_modulus_GPa": 119}, "ground_state": {"method": "r²SCAN", "program": "dft", "energy_above_hull_meV_per_atom": 30, "band_gap_eV": 4.07, "magnetic_order": "none"}, "notes_on_the_results": {"notes": ["With 2% less and more volume (steps of 0.02 in ln V), and the shape and atoms relaxed, the pressure changes by +2.48 and −2.28 GPa, which is a bulk modulus of 119 GPa. Each 1% of volume changes a by 0.30%, b by 0.43% and c by 0.27%.", "The r²SCAN gap changes by +24 meV when squeezed and by −27 meV when stretched, so dE/d ln V is −1.26 eV and dE/dP is 10.6 meV per GPa.", "The gap stays direct, so the least direct gap has nearly the same slope.", "The remaining notes are on the crystal's structure and ground state.", "Another structure of this formula, one built by analogy in space group P4_2/ncm, lies 15 meV per atom below the crystal."]}, "run_times": {"this_property": ["r²SCAN relaxation in a fixed cell, 6 runs (14 atoms, 180 k-points): from 6 s (2 steps) to 15 s (4 steps) on 16 vCPUs (AMD EPYC), summing to 65 s.", "r²SCAN single point with band energies, 3 runs (14 atoms, 48 k-points, bands at 86 k-points): 7 to 9 s each on 16 vCPUs (AMD EPYC), summing to 24 s.", "Together these used 24 vCPU-minutes."]}}